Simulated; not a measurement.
{"formula": "FePd14Au", "space_group": "Amm2", "property": "magnetocrystalline anisotropy and orbital moments", "method": {"name": "r²SCAN with spin–orbit coupling, in the projected form, by second variation, summed by tetrahedra", "program": "dft", "known_error": "On 20 ferromagnetic metals in our tests, given their measured structures and orders, it had the measured easy direction for 16 and the anisotropy constant within a factor of two for 10, but another order can reverse its sign. r²SCAN has no unique form for spins that can tilt. On 60 random magnets with small cells, in the DFT code but with smearing, older PAW data and coarser k-meshes, the spin–orbit part in its multicollinear form, which we trust less, differed from the projected form's by a median of 21%, and had the other sign for 6. In the projected form, second variation came within 10% of self-consistent runs for 56 of the 58 of those that had both."}, "notes": ["The anisotropy field is 2K/M, the magnetic hardness is √(K/μ₀M²), and the bound on the energy product is for a coercivity as large as that field.", "With so heavy an element, second variation can be a third off a self-consistent result.", "The anisotropy is for 0 K, and includes the dipolar energy. We haven't tested the orbital moments against measurements.", "An element's sites are numbered as they come in the structure.", "The remaining notes are on the crystal's structure and ground state.", "r²SCAN puts the magnetic metals Cr, Fe and Co too low in energy beside many of their compounds, so one that has been made can seem unstable, most of all where that element is among its competing phases.", "r²SCAN can give a metal moments that are too large, or that the real one lacks, and can choose the wrong order."], "values": {"anisotropy_constant_MJ_per_m3": 0.62, "anisotropy_energy_meV_per_magnetic_atom": 0.92, "easy_axis": "b", "hard_axis": "a", "direction_is_clear_of_the_k_point_error": true, "anisotropy_field_T": 3.9, "magnetic_hardness_parameter": 2.19, "bound_on_the_energy_product_kJ_per_m3": 32, "spin_magnetisation_T": 0.4, "orbital_moments_μB": {"spins along b": {"Fe": 0.076, "Pd1": 0.065, "Pd2": 0.036, "Pd3": 0.05, "Pd4": 0.043, "Pd5": 0.031, "Pd6": 0.053, "Pd7": 0.038, "Au": 0.034}, "spins along c": {"Fe": 0.057, "Pd1": 0.059, "Pd2": 0.035, "Pd3": 0.044, "Pd4": 0.043, "Pd5": 0.039, "Pd6": 0.055, "Pd7": 0.041, "Au": 0.037}}}, "structure": {"cell": {"a": 9.057, "b": 5.536, "c": 9.573}, "sites": [["Fe", "2a", 0, 0, 0], ["Pd", "2b", 0.5, 0, 0.1665], ["Pd", "2b", 0.5, 0, 0.6667], ["Pd", "4c", 0.2447, 0, 0.8352], ["Pd", "4c", 0.2526, 0, 0.3327], ["Pd", "4d", 0, 0.2487, 0.2496], ["Pd", "4e", 0.5, 0.2491, 0.9168], ["Pd", "8f", 0.2464, 0.2462, 0.0827], ["Au", "2a", 0, 0, 0.4987]], "relaxed_in": "r²SCAN", "starting_structure": "a calculated one from the Alexandria database"}, "ground_state": {"method": "r²SCAN", "program": "dft", "energy_above_hull_meV_per_atom": 35, "magnetic_order": "ferromagnetic"}, "notes_on_the_results": {"notes": ["Spin–orbit coupling is added to the collinear state by second variation. In r²SCAN the spin moments within atomic spheres are Fe 3.61, Pd1 0.38, Pd2 0.29, Pd3 0.37, Pd4 0.32, Pd5 0.33, Pd6 0.41, Pd7 0.34, Au 0.07 μB. The magnetic atoms are taken to be those of Fe.", "The easiest direction is b. Spins along c cost 0.92 meV per magnetic atom more, and along a, the hardest, 2.15. The barrier between the first two is K = 0.62 MJ/m³, to within about 0.05 from the k-points and how they are summed.", "In meV per magnetic atom, the energy along c less that along b is made of +0.86 from spin–orbit coupling in second variation with smearing, +0.08 from removing the smearing and −0.01 from the dipolar fields between the atoms (without a sample's shape). Half the change in each element's spin–orbit energy is Fe +0.21, Pd −0.15, Au +0.73. That splits what two elements cause together equally between them, and would add up to the first part if second order were exact.", "Orbital moments are means over a site's atoms, projected on orthogonalised (Löwdin) atomic orbitals, in second variation, and positive where parallel to the atom's spin.", "The dipolar part is summed over the spin density of the run without spin–orbit coupling. It leaves out each atom's field on itself, taking an atom to be all the points that lie nearest to it.", "In its projected form, r²SCAN sees the spin density only along the direction that is being tested, so a tilt of the spins away from that direction has no exchange field.", "The finest k-mesh has 4,860 points. The directions' energies are summed on it by tetrahedra, which have no smearing but converge more slowly with the k-mesh. The density, the spin and orbital moments and the elements' shares have a Gaussian smearing of 0.1 eV. The PAW data and the cutoff, of 561 eV, are the defaults of the DFT code."]}, "run_times": {"this_property": ["r²SCAN single point (16 atoms, 180 k-points, spin-polarised): 41 s on 8 vCPUs (Intel Xeon).", "NumPy and SciPy, dipolar sum over the spin density: 5 s on 8 vCPUs (Intel Xeon).", "r²SCAN single point with force-theorem magnetic anisotropy, continued from the converged state, 2 runs (16 atoms, 180 k-points, spin-polarised): 9.8 min (1,440-point k-mesh for the non-self-consistent bands) and 24 min (4,860-point k-mesh for the non-self-consistent bands) on 8 vCPUs (Intel Xeon).", "Together these used 4.6 vCPU-hours."]}}